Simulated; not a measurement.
{"formula": "PdAuF6", "space_group": "P-1", "property": "magnetic ordering temperature, exchange couplings and magnons", "method": {"name": "r²SCAN fit to collinear orders' energies, with a classical Monte Carlo", "program": "The DFT code and UppASD 6.0.2", "known_error": "On insulators in our tests, it came within a quarter of the measured ordering temperature for 8 of 17, and was mostly too high."}, "notes": ["These values belong to the calculated collinear order, which may well not be the real one, and another order would have others.", "The couplings are from the energies of collinear orders, with the relaxed crystal held. 21 runs were made, in cells of up to 32 atoms. The k-meshes have 48 to 90 points.", "The magnons are from linear spin-wave theory without anisotropy.", "The Curie–Weiss temperature is much rougher than an ordering temperature, and can have the wrong sign where couplings compete.", "A coupling's neighbours are the number of such pairs that an atom of its first site has, on average.", "With the same couplings, quantum spins S would have mean-field and Curie–Weiss temperatures (S + 1)/S times as large as these classical ones.", "The values leave out spin–orbit coupling.", "The remaining notes are on the crystal's structure and ground state.", "With spin–orbit coupling a gap in r²SCAN is usually too narrow, so it needn't be nearer the real one than the gap without.", "r²SCAN can choose the wrong magnetic order, or give one to a crystal that really has none."], "caution": "The crystal's structure or ground state is in some doubt; see the notes after the results.", "structure": {"cell": {"a": 4.916, "b": 5.009, "c": 5.384, "alpha": 92.28, "beta": 109.15, "gamma": 116.63}, "sites": [["Pd", "1a", 0, 0, 0], ["Au", "1g", 0, 0.5, 0.5], ["F", "2i", 0.1441, 0.7547, 0.2236], ["F", "2i", 0.1897, 0.9282, 0.757], ["F", "2i", 0.4044, 0.3558, 0.2225]], "relaxed_in": "r²SCAN", "starting_structure": "a calculated one from the Open Quantum Materials Database"}, "values": {"neel_temperature_K": 15, "mean_field_temperature_K": 21, "curie_weiss_temperature_K": 7.3, "model_keeps_the_order": true, "magnon_bandwidth_meV": 21, "fastest_magnon_speed_km_per_s": 5.3, "slowest_magnon_speed_km_per_s": 1.7, "mean_spins_with_what_they_induce_μB": {"Au": 1.0}, "chief_couplings": [{"pair": "Au–Au", "distance_Å": 4.92, "neighbours": 2, "spins": "opposed", "J_meV": 0.02}, {"pair": "Au–Au", "distance_Å": 5.01, "neighbours": 2, "spins": "parallel", "J_meV": -0.36}, {"pair": "Au–Au", "distance_Å": 5.21, "neighbours": 2, "spins": "opposed", "J_meV": -0.55}, {"pair": "Au–Au", "distance_Å": 5.38, "neighbours": 2, "spins": "parallel", "J_meV": 0.85}, {"pair": "Au–Au", "distance_Å": 5.98, "neighbours": 2, "spins": "opposed", "J_meV": -0.26}, {"pair": "Au–Au", "distance_Å": 6.06, "neighbours": 2, "spins": "opposed", "J_meV": -0.1}, {"pair": "Au–Au", "distance_Å": 7.21, "neighbours": 2, "spins": "parallel", "J_meV": 1.37}, {"pair": "Au–Au", "distance_Å": 8.35, "neighbours": 2, "spins": "parallel", "J_meV": -0.03}]}, "ground_state": {"method": "r²SCAN", "program": "dft", "energy_above_hull_meV_per_atom": 53, "magnetic_order": "antiferromagnetic", "kind_of_order_is_decided_in_this_method": false}, "notes_on_the_results": {"notes": ["They are fitted to E = −Σ J e·e over pairs of unit vectors, so a positive J favours parallel spins. There are 9 couplings, out to 8.8 Å, which take in those of longer bonds. Of the couplings, 1 is too small to tell from none, and taken as none. The fit has no separate term for 4 bonds within that reach, the shortest at 7.50 Å, so their couplings are either missing or taken in by others. The fit misses the energies by 0.02 meV per spin, where those energies span 5.4 meV per spin.", "All of one atom's couplings add up to: Au +5.43 meV. In such a sum each counts as positive where it favours this order. In the model, parallel spins lie 1.8 meV per spin above this order, with the structure held.", "In the model this order is stable against every small turn, so no spiral, canting or other order lies lower.", "The remaining notes are on the crystal's structure and ground state.", "The crystal's relaxation began in space group R-3 with 8 atoms in the primitive cell, and didn't keep that symmetry.", "Against the structure on which the magnetic orders were first compared, the lowest one's relaxation strains the crystal by up to 9.4% and shifts atoms by up to 0.27 Å.", "Without a U, the gap in r²SCAN of a compound with moments on an open d shell can be several times too narrow."]}, "run_times": {"this_property": ["r²SCAN single point, 21 runs (spin-polarised): from 14 s (16 atoms, 90 k-points) to 72 s (32 atoms, 48 k-points) on 16 vCPUs (Intel Xeon), summing to 12 min.", "UppASD, classical Heisenberg Monte Carlo temperature scan with the model's ground state and spin waves (2 spins and 16 couplings per cell, supercells of some thousands of spins): 23 s on 16 vCPUs (AMD EPYC).", "Together these used 3.3 vCPU-hours."]}}